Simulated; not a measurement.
{"formula": "BiSbTe3", "space_group": "R3m", "property": "shifts of the vibrations at Γ with pressure", "method": {"name": "harmonic modes at Γ, from force constants by displacements in r²SCAN+rVV10, in cells with 2% less and more volume, with the shape and atoms relaxed", "program": "The DFT code, with our own scripts for the modes and their slopes", "known_error": "In our tests on 14 insulators without moments, half of 62 measured slopes, all under 10 cm⁻¹ per GPa, were met within 0.4, and nine in ten within 1.1."}, "notes": ["A Grüneisen parameter is −d ln ν/d ln V, and a slope is that times the frequency over the bulk modulus, both at zero pressure and 0 K.", "Under 50 cm⁻¹ neither a Grüneisen parameter nor a slope counts as a value, since a small error in the forces can change them much.", "In our tests, two codes' Grüneisen parameters differed by up to 0.15 for lines above 170 cm⁻¹, and mostly by up to 0.4 for those from 90 to 150, and none under 90 was compared. For a line near 90 cm⁻¹ that pressure softens fast, they were −5.9 and −4.4.", "Polar modes are taken at their transverse frequencies.", "The vibrations are calculated without spin–orbit coupling, which can shift them with such heavy atoms.", "The remaining notes are on the crystal's structure and ground state.", "Without spin–orbit coupling, the gap in r²SCAN+rVV10 of a compound of Pb, Bi or Po can be far wider than the real one, as it is in PbTe and Bi₂Te₃.", "With spin–orbit coupling a gap in r²SCAN+rVV10 is usually too narrow, so it needn't be nearer the real one than the gap without."], "values": {"highest_mode_slope_cm-1_per_GPa": 2.0, "highest_mode_gruneisen_parameter": 0.3, "least_gruneisen_parameter_of_modes_from_50_cm-1": 0.1, "modes": [{"frequency_cm-1": 43, "symmetry": "E", "allowed_in": "Raman and infrared", "gruneisen_parameter": null, "slope_cm-1_per_GPa": null, "kinetic_energy_and_motion": "Bi 36%, Te 36%, Sb 29%"}, {"frequency_cm-1": 65, "symmetry": "E", "allowed_in": "Raman and infrared", "gruneisen_parameter": 1.6, "slope_cm-1_per_GPa": 3.9, "kinetic_energy_and_motion": "Te 47%, Sb 34%, Bi 19%; stretches Sb–Te and Bi–Te"}, {"frequency_cm-1": 65, "symmetry": "A1", "allowed_in": "Raman and infrared", "gruneisen_parameter": 1.7, "slope_cm-1_per_GPa": 4.0, "kinetic_energy_and_motion": "Te 56%, Bi 24%, Sb 20%"}, {"frequency_cm-1": 103, "symmetry": "E", "allowed_in": "Raman and infrared", "gruneisen_parameter": 0.4, "slope_cm-1_per_GPa": 1.6, "kinetic_energy_and_motion": "Te 98%"}, {"frequency_cm-1": 111, "symmetry": "A1", "allowed_in": "Raman and infrared", "gruneisen_parameter": 0.3, "slope_cm-1_per_GPa": 1.1, "kinetic_energy_and_motion": "Te 96%; stretches Bi–Te and Sb–Te"}, {"frequency_cm-1": 112, "symmetry": "E", "allowed_in": "Raman and infrared", "gruneisen_parameter": 1.0, "slope_cm-1_per_GPa": 3.9, "kinetic_energy_and_motion": "Te 66%, Sb 20%; stretches Sb–Te and Bi–Te"}, {"frequency_cm-1": 141, "symmetry": "A1", "allowed_in": "Raman and infrared", "gruneisen_parameter": 0.1, "slope_cm-1_per_GPa": 0.7, "kinetic_energy_and_motion": "Te 56%, Bi 40%; stretches Bi–Te"}, {"frequency_cm-1": 164, "symmetry": "A1", "allowed_in": "Raman and infrared", "gruneisen_parameter": 0.3, "slope_cm-1_per_GPa": 2.0, "kinetic_energy_and_motion": "Sb 57%, Te 39%; stretches Sb–Te"}], "bulk_modulus_GPa": 28, "percent_change_of_axes_for_1_percent_of_volume": {"a": 0.16, "c": 0.67}}, "structure": {"cell": {"a": 4.338, "c": 31.251}, "sites": [["Bi", "3a", 0, 0, 0], ["Sb", "3a", 0, 0, 0.2046], ["Te", "3a", 0, 0, 0.3893], ["Te", "3a", 0, 0, 0.6006], ["Te", "3a", 0, 0, 0.8181]], "relaxed_in": "r²SCAN+rVV10", "starting_structure": "a calculated one from the Materials Project"}, "ground_state": {"method": "r²SCAN+rVV10", "program": "dft", "energy_above_hull_meV_per_atom": 2, "magnetic_order": "none"}, "notes_on_the_results": {"notes": ["A separate calculation of its harmonic spectrum, by frozen waves, found no imaginary mode at its own wavevectors."]}, "run_times": {"this_property": ["r²SCAN+rVV10 relaxation in a fixed cell, 5 runs (5 atoms, 338 k-points): from 8 s (1 step) to 19 s (5 steps) on 16 vCPUs (AMD EPYC), summing to 64 s.", "r²SCAN+rVV10 finite-difference Γ-point phonons with their ground state, 4 runs (5 atoms): from 47 s (338 k-points) to 2.3 min (968 k-points) on 16 vCPUs (AMD EPYC), summing to 7.0 min.", "Together these used 2.2 vCPU-hours."]}}